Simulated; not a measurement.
{"reaction": "AlI → Al + I", "what": "Loss of I from aluminium monoiodide as a radical, in the gas", "about": "Each species is calculated as one uncharged molecule in vacuum, in its lowest form found, whatever its form in a real solid, liquid or vapour. Molecules are chosen to fill series, and some have never been made.", "series": ["Loss of I from MI as a radical, in the gas", "Loss of X from AlX as a radical, in the gas", "Loss of I from AlIₙ as a radical, in the gas"], "method": {"program": "The DFT code, in Gaussian basis sets, with all electrons and scalar relativity (X2C).", "structures": "Shapes, conformers and spins were searched with the learned potential OrbMol-v2. The lowest few of each spin were then relaxed in PBE0-D3(BJ), which also gave the harmonic vibrations. That used x2c-TZVPPall on C and H, and the energies' basis on other atoms.", "energies": "Single points on those structures, each with a search for lower electronic states, in x2c-TZVPPall (quadruple zeta from K on) with added diffuse functions, and with no counterpoise correction. Open shells are unrestricted, and so is a singlet where that lowers it. Each species has the spin that is lowest in ωB97M-V, which is the main method. ωB97M(2) is a double hybrid.", "CCSD(T)": "On restricted Hartree–Fock orbitals, in x2c-TZVPPall, plus MP2's change on going to x2c-QZVPPall with added diffuse functions. Hf to Hg instead have cc-pwCVTZ-PP and cc-pwCVQZ-PP, with core potentials. The valence is correlated, with any shells just under it, and the rest is frozen. It isn't extrapolated to a complete basis.", "thermal_terms": "An ideal gas at 1 bar, of rigid rotors with PBE0-D3(BJ)'s unscaled harmonic vibrations. The entropy of modes under about 100 cm⁻¹ is damped by Grimme's formula. Only one conformer counts, so entropies and free energies of floppy molecules are rough. All the methods share these terms, and the spin–orbit shift.", "charges_and_bond_orders": "Intrinsic charges and spin populations come from the DFT code's own form of intrinsic atomic orbitals, and bond orders are Wiberg–Mayer indices in similar orbitals.", "spin_orbit_coupling": "Its shift is that of self-consistent two-component PBE0, in a triple-zeta basis with spin–orbit core potentials on heavy atoms. A light degenerate radical has its first-order lowering instead, and a free F, Cl or Br atom has its hydride's shift plus that lowering (an atom's from the DFT code's built-in PBE atom)."}, "check_against_measurements": "This reaction counts as unchecked, as the check had too few cases like it. On 36 measured main-group bond enthalpies (nearly all to H, halogens or alkyls, and none of them to Ga or In), ωB97M-V is off by a mean of 10 kJ/mol (3.1%), and passes the marks that were set beforehand.", "check_of_the_search": "Of 139 random reactions that were searched again, with 2.5 times the effort and other random starts, 0 of 263 species and 2 of 32 saddles came out over 4 kJ/mol lower. The largest fall in a barrier was 41 kJ/mol (13%). The reaction enthalpies moved by a mean of 0.1 kJ/mol (0.04%). That leaves out 1 whose repeat hadn't ended.", "products_less_reactants": {"enthalpy_at_298_K_kJ_per_mol": {"ωB97M-V": 355.4, "PBE0-D3(BJ)": 353.6, "r²SCAN-D4": 352.1, "ωB97M(2)": 361.2, "CCSD(T)": 351.4}, "agreement": "The 5 values agree on its sign. They span 10 kJ/mol, or 3% of ωB97M-V's.", "its_parts_kJ_per_mol": {"ωB97M-V electronic energy": 386.5, "spin–orbit shift": -32.6, "PBE0-D3(BJ) zero-point energy": -1.9, "heating to 298 K": 3.4}, "PBE0-D3(BJ)_entropy_at_298_K_J_per_mol_K": 97, "ωB97M-V_Gibbs_energy_at_1_bar_kJ_per_mol": {"298 K": 326, "500 K": 306, "700 K": 286}, "D3(BJ)_dispersion's_part_of_PBE0's_value_kJ_per_mol": 4.8}, "the_broken_bond_in_PBE0-D3(BJ)": {"ligand": "I", "distances_Å": {"Al–I": 2.556}, "bond_order": 1.24, "relaxed_force_constant_N_per_m": 127, "ligand's_intrinsic_charge_e": -0.24, "ligand's_Bader_charge_e": -0.77, "electronic_energy_to_part_the_unrelaxed_fragments_kJ_per_mol": 384, "their_relaxation_afterwards_kJ_per_mol": {"the rest": 0, "the ligand": 0}}, "ceilings_on_the_rate": {"method": "A rough ceiling, as no path was searched: the equilibrium constant, times the rate at which the two products would rejoin if every collision of hard spheres 5 Å across did so, and at most kT/h. A barrier to rejoining, a change of spin or the need to line up makes the real rate lower, perhaps by powers of ten. It's the forward rate alone, in the high-pressure limit, so a small molecule at a reactor's pressure can be far slower, and a surface far faster. The rates aren't checked against measurements, and an error of 10 kJ/mol changes one 8-fold at 300 °C. The methods share their entropies, whose error can be tenfold too, and isn't in the spread.", "200 °C": {"log10_of_the_rate_per_s": {"ωB97M-V": -24.2, "PBE0-D3(BJ)": -24.0, "r²SCAN-D4": -23.9, "ωB97M(2)": -24.9, "CCSD(T)": -23.8}, "spread_across_methods_in_powers_of_ten": 1.1, "in_ωB97M-V": {"set_by": "the products' parting", "ΔH_kJ_per_mol": 356, "log10_of_the_prefactor_of_exp(−ΔH/RT)_per_s": 15.1}}, "300 °C": {"log10_of_the_rate_per_s": {"ωB97M-V": -17.4, "PBE0-D3(BJ)": -17.2, "r²SCAN-D4": -17.1, "ωB97M(2)": -17.9, "CCSD(T)": -17.0}, "spread_across_methods_in_powers_of_ten": 0.9, "in_ωB97M-V": {"set_by": "the products' parting", "ΔH_kJ_per_mol": 357, "log10_of_the_prefactor_of_exp(−ΔH/RT)_per_s": 15.1}}, "400 °C": {"log10_of_the_rate_per_s": {"ωB97M-V": -12.6, "PBE0-D3(BJ)": -12.5, "r²SCAN-D4": -12.3, "ωB97M(2)": -13.0, "CCSD(T)": -12.3}, "spread_across_methods_in_powers_of_ten": 0.8, "in_ωB97M-V": {"set_by": "the products' parting", "ΔH_kJ_per_mol": 357, "log10_of_the_prefactor_of_exp(−ΔH/RT)_per_s": 15.1}}}, "species": [{"species": "AlI", "name": "aluminium monoiodide", "formula": "AlI", "spin": "singlet", "spins_tried": ["singlet", "triplet"], "starts_relaxed": {"by the learned potential": 14, "by DFT, until clearly higher": 2}, "in_PBE0-D3(BJ)": {"bonds_to_the_centre": [{"ligand": "I", "count": 1, "distances_Å": {"Al–I": 2.556}, "bond_order": 1.24, "relaxed_force_constant_N_per_m": 127, "ligand's_intrinsic_charge_e": -0.24}], "centre's_charge_e": {"intrinsic": 0.24, "Bader": 0.77}, "dipole_moment_D": 1.83, "highest_filled_level_eV": -6.76, "orbital_gap_eV": 4.81, "zero_point_energy_kJ_per_mol": 1.9, "entropy_at_298_K_J_per_mol_K": 248, "strongest_harmonic_infrared_bands_[cm⁻¹,km/mol]": [[311, 87]], "atoms_Å": "Al 0.000 0.000 0.000; I -2.109 0.681 1.273"}}, {"species": "Al", "name": "aluminium atom", "formula": "Al", "spin": "doublet", "⟨S²⟩_in_ωB97M-V": 0.751, "spins_tried": ["doublet", "quartet"], "in_PBE0-D3(BJ)": {"centre's_intrinsic_spin_population": 1.0, "dipole_moment_D": 0.0, "highest_filled_level_eV": -3.89, "orbital_gap_eV": 1.89, "zero_point_energy_kJ_per_mol": 0.0, "entropy_at_298_K_J_per_mol_K": 165, "atoms_Å": "Al 0.000 0.000 0.000"}}, {"species": "I", "name": "iodine atom", "formula": "I", "smiles": "[I]", "spin": "doublet", "⟨S²⟩_in_ωB97M-V": 0.753}], "run_times": ["search over shapes, conformers and spins, with the learned potential OrbMol-v2 (2 atoms): 8 s on 4 vCPUs (AMD EPYC).", "PBE0-D3(BJ) relaxations and vibrations, in the DFT code, 3 runs (1 to 2 atoms): 5 to 35 s each on 4 vCPUs (AMD EPYC).", "single points in four functionals, with PBE0's charges and bond orders, in the DFT code, 3 runs (1 to 2 atoms): 7 to 31 s each on 4 vCPUs (AMD EPYC).", "PBE0 single points without and with spin–orbit coupling, in the DFT code, 3 runs (1 to 2 atoms): 4 to 11 s each on 4 vCPUs (AMD EPYC).", "CCSD(T) in a triple-zeta basis, and MP2 in a quadruple-zeta one, in the DFT code, 3 runs (1 to 2 atoms): 4 to 9 s each on 4 vCPUs (AMD EPYC).", "PBE0-D3(BJ) single points of the two unrelaxed fragments, in the DFT code (1 atoms): 6 s on 4 vCPUs (AMD EPYC)."]}